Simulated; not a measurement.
{"formula": "SrCeS3", "space_group": "Pnma", "property": "band gap", "method": {"name": "HSE06, without phonons or spin–orbit coupling, but for the values that name the coupling", "program": "dft", "known_error": "In our three tests on gaps that end in an empty f level, HSE06 without spin–orbit coupling lay 0 to 1.1 eV above the measured optical gap."}, "notes": ["Coordinates of k are in the reciprocal axes of the conventional cell.", "The remaining notes are on the crystal's structure and ground state.", "r²SCAN leaves the 4f electron of trivalent Ce at the Fermi level, which can make an insulator a metal. A partly filled 4f shell has several states in r²SCAN, and a calculation can end in one that is up to 0.1 eV per atom above the lowest."], "caution": "The crystal's structure or ground state is in some doubt; see the notes after the results.", "structure": {"cell": {"a": 7.554, "b": 4.166, "c": 15.69}, "sites": [["Sr", "4c", 0.1306, 0.25, 0.2059], ["Ce", "4c", 0.2638, 0.25, 0.9563], ["S", "4c", 0.0137, 0.25, 0.4048], ["S", "4c", 0.1618, 0.25, 0.7916], ["S", "4c", 0.3685, 0.25, 0.5534]], "relaxed_in": "r²SCAN", "starting_structure": "a calculated one from the Alexandria database"}, "values": {"band_gap_eV": 1.53, "gap_type": "indirect", "valence_top_at": "Γ", "conduction_bottom_at": "zone-boundary point k = (0.5, 0.5, 0.5)", "least_direct_gap_eV": 1.62, "least_direct_gap_at": "Γ", "band_gap_with_spin_orbit_eV": 1.46}, "ground_state": {"method": "r²SCAN", "program": "dft", "energy_above_hull_meV_per_atom": 20, "band_gap_eV": 0.83, "magnetic_order": "none"}, "notes_on_the_results": {"notes": ["The gap with spin–orbit coupling is HSE06's, less the 0.07 eV that the coupling takes from the gap in r²SCAN on this structure.", "The remaining notes are on the crystal's structure and ground state.", "Its Ce comes out tetravalent, with no moment, which is doubtful in a compound without N, O, F or Cl: in our tests Ce was trivalent in all 30 such compounds that had a gap and a measured structure, though most of their formulas ask for that. So the real crystal, if it exists, may have moments on Ce, and then a narrower gap or none, whatever the method's usual error."]}, "run_times": {"this_property": ["HSE06 single point with band energies (20 atoms, 30 k-points, bands at 7 k-points): 3.3 min on 32 vCPUs (Intel Xeon).", "r²SCAN+SOC single point with band energies (20 atoms, 30 k-points, with a search for the band edges over many further k-points): 40 s on 16 vCPUs (Intel Xeon).", "Together these used 1.9 vCPU-hours.", "Of these, the runs added for a study of the band edges with spin–orbit coupling (methods run: r²SCAN+SOC) used 11 vCPU-minutes.", "A calculation may also rest on runs that weren't added for it."]}}